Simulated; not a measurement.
{"formula": "C16H14F3NO3", "space_group": "P-1", "property": "relaxed structure and formation energy", "method": {"name": "r²SCAN+rVV10", "program": "dft", "known_error": "On molecular and organic crystals with hydrogen in our tests, none with a Hubbard U, it put 14 formation energies 0.1 eV per atom below their measured enthalpies, and made volumes 5% too small, on average. Its competing phases and elements may have used any of our builds. Put on one zero, their energies agreed within 0.13 meV per atom in nine of ten, but about one magnetic run in fifty ended in another state."}, "notes": ["The hull is built from a list of measured and predicted phases of these elements, in the same method. Most of those were relaxed by a learned potential and then loosely by DFT, which in a few left the potential's cell as it was.", "The formation energy leaves out zero-point energy, which matters with so much hydrogen.", "The cohesive energy is relative to free atoms, and not to free molecules.", "An organic compound can lie far above the hull and still keep, since its bonds change only over high barriers.", "The groups are judged by their atoms' distances, and leave out bonds to metals.", "A label such as C1 counts that element's sites, in the structure's order.", "The formation energy is relative to graphite, H₂ molecules, O₂ molecules, N₂ molecules and F₂ molecules.", "Our list of phases has no other structure of this formula, so none was compared.", "In a crystal of molecules, the gap in r²SCAN+rVV10 was typically 35 to 45% narrower than by G₀W₀ in our tests."], "structure": {"cell": {"a": 5.372, "b": 10.62, "c": 13.044, "alpha": 110.55, "beta": 100.18, "gamma": 92.35}, "sites": [["C", "2i", -0.0123, 0.2024, 0.3336], ["C", "2i", 0.0058, 0.6501, 0.2683], ["C", "2i", 0.0065, 0.1835, 0.4325], ["C", "2i", 0.0171, 0.2735, 0.8867], ["C", "2i", 0.1009, 0.2736, 0.7919], ["C", "2i", 0.1101, 0.7612, 0.4683], ["C", "2i", 0.1571, 0.1189, 0.2747], ["C", "2i", 0.1766, 0.6486, 0.0814], ["C", "2i", 0.1955, 0.5683, 0.2331], ["C", "2i", 0.2237, 0.5323, 0.4111], ["C", "2i", 0.2681, 0.0538, 0.3409], ["C", "2i", 0.2801, 0.5687, 0.1384], ["C", "2i", 0.3049, 0.7525, 0.9625], ["C", "2i", 0.3058, 0.4858, 0.2994], ["C", "2i", 0.3322, 0.6779, 0.4857], ["C", "2i", 0.4619, 0.9578, 0.3289], ["H", "2i", 0.1001, 0.2131, 0.9325], ["H", "2i", 0.1298, 0.7306, 0.6934], ["H", "2i", 0.165, 0.844, 0.4426], ["H", "2i", 0.1948, 0.1086, 0.1938], ["H", "2i", 0.2499, 0.2134, 0.7634], ["H", "2i", 0.2378, 0.3787, 0.2533], ["H", "2i", 0.2533, 0.4606, 0.4535], ["H", "2i", 0.3881, 0.6892, 0.5732], ["H", "2i", 0.3772, 0.8528, 0.3014], ["H", "2i", 0.4313, 0.5098, 0.11], ["H", "2i", 0.4029, 0.0206, 0.5924], ["H", "2i", 0.4333, 0.0334, 0.7329], ["H", "2i", 0.4985, 0.7094, 0.4597], ["H", "2i", 0.5132, 0.4959, 0.3117], ["O", "2i", 0.0497, 0.462, 0.6112], ["O", "2i", 0.1755, 0.0912, 0.4371], ["O", "2i", 0.2776, 0.6411, 0.9873], ["N", "2i", 0.0771, 0.3374, 0.6298], ["F", "2i", 0.0826, 0.7865, 0.9191], ["F", "2i", 0.4179, 0.862, 0.0513], ["F", "2i", 0.4492, 0.7279, 0.8858]], "relaxed_in": "r²SCAN+rVV10", "before_relaxation": {"source": "a measured one from the Crystallography Open Database", "space_group": "P-1", "cell": {"a": 5.509, "b": 10.762, "c": 13.14, "alpha": 110.01, "beta": 98.8, "gamma": 92.27}, "sites": [["C", "2i", 0.0023, 0.2075, 0.3384], ["C", "2i", 0.0117, 0.6556, 0.2697], ["C", "2i", 0.016, 0.186, 0.4345], ["C", "2i", 0.0171, 0.272, 0.8857], ["C", "2i", 0.0951, 0.2712, 0.7901], ["C", "2i", 0.1028, 0.7625, 0.4668], ["C", "2i", 0.1692, 0.1265, 0.2784], ["C", "2i", 0.1738, 0.6528, 0.0817], ["C", "2i", 0.1997, 0.5761, 0.2337], ["C", "2i", 0.2259, 0.5393, 0.4108], ["C", "2i", 0.274, 0.06, 0.3412], ["C", "2i", 0.2803, 0.5758, 0.1387], ["C", "2i", 0.2994, 0.7516, 0.9602], ["C", "2i", 0.3106, 0.4962, 0.3005], ["C", "2i", 0.323, 0.6821, 0.4833], ["C", "2i", 0.4624, 0.9625, 0.3269], ["H", "2i", 0.0923, 0.2226, 0.9275], ["H", "2i", 0.0991, 0.7344, 0.685], ["H", "2i", 0.1606, 0.8386, 0.4464], ["H", "2i", 0.2003, 0.1206, 0.2078], ["H", "2i", 0.2244, 0.2193, 0.7653], ["H", "2i", 0.2588, 0.4004, 0.2602], ["H", "2i", 0.2717, 0.4766, 0.4503], ["H", "2i", 0.3683, 0.6904, 0.5614], ["H", "2i", 0.38, 0.8725, 0.3049], ["H", "2i", 0.4078, 0.5232, 0.1129], ["H", "2i", 0.4226, 0.0171, 0.6035], ["H", "2i", 0.4465, 0.0321, 0.7302], ["H", "2i", 0.469, 0.7124, 0.4593], ["H", "2i", 0.4929, 0.5097, 0.312], ["O", "2i", 0.041, 0.4577, 0.6098], ["O", "2i", 0.1818, 0.0937, 0.4377], ["O", "2i", 0.2675, 0.6435, 0.9847], ["N", "2i", 0.0735, 0.3334, 0.6287], ["F", "2i", 0.09, 0.7905, 0.9228], ["F", "2i", 0.4163, 0.8544, 0.0445], ["F", "2i", 0.4339, 0.7257, 0.8809]]}}, "values": {"formation_energy_eV_per_atom": -0.307, "energy_above_hull_meV_per_atom": 324, "cohesive_energy_eV_per_atom": 4.96, "band_gap_eV": 3.57, "gap_is_direct": false, "least_direct_gap_eV": 3.62, "density_g_per_cm3": 1.59, "volume_Å3_per_atom": 9.21, "magnetic_order": "none", "covalent_groups_of_non_metals_per_formula_unit": {"C16H14F3NO3": 1}, "dimensions_of_bonding": 0, "is_polar": false, "nearest_neighbours_Å": {"C–H": 1.08, "C–F": 1.33, "C–O": 1.34, "C–C": 1.36, "O–N": 1.43}, "neighbours": {"C1, C4, C5, C7 and C12": "1 H at 1.08 Å and 2 C at 1.36 to 1.43 Å (C–C–C 107 to 121°)", "C2": "2 C at 1.39 and 1.40 Å and 1 N at 1.44 Å", "C3, C8 and C11": "2 C at 1.36 to 1.48 Å and 1 O at 1.37 to 1.41 Å", "C6": "1 H at 1.09 Å, 2 C at 1.48 and 1.55 Å and 1 N at 1.50 Å", "C9": "3 C (1 at 1.39, 1 at 1.40 and 1 at 1.50 Å)", "C10": "1 H at 1.09 Å, 1 O at 1.45 Å and 2 C at 1.52 and 1.53 Å", "C13": "3 F (1 at 1.33 and 2 at 1.35 Å) and 1 O at 1.34 Å", "C14 and C15": "2 H at 1.09 Å (107 to 108° apart) and 2 C at 1.50 to 1.55 Å (C–C–C 104 to 109°)", "C16": "3 H at 1.09 Å and 1 C at 1.48 Å", "H1, H2, H3, H4, H5, H6, H7, H8, H9, H10, H11, H12, H13 and H14": "1 C at 1.08 to 1.09 Å", "O1": "1 N at 1.43 Å and 1 C at 1.45 Å (N–O–C 104°)", "O2 and O3": "2 C at 1.34 to 1.41 Å (108 to 119° apart)", "N": "1 O at 1.43 Å and 2 C at 1.44 and 1.50 Å", "F1, F2 and F3": "1 C at 1.33 to 1.35 Å"}, "lowest_mixture_of_other_formulas": [{"formula": "C", "share_of_atoms": 0.419}, {"formula": "NH4HF2", "space_group": "Pmna", "share_of_atoms": 0.216, "formation_energy_eV_per_atom": -1.183, "structure_is_from": "the Materials Project"}, {"formula": "H2O", "space_group": "R-3", "share_of_atoms": 0.162, "formation_energy_eV_per_atom": -1.067, "structure_is_from": "the Materials Project"}, {"formula": "(H3O)F", "space_group": "Pnma", "share_of_atoms": 0.135, "formation_energy_eV_per_atom": -1.363, "structure_is_from": "the Materials Project"}, {"formula": "CH4", "space_group": "I-43m", "share_of_atoms": 0.068, "formation_energy_eV_per_atom": -0.258, "structure_is_from": "the Materials Project"}], "energy_above_that_mixture_meV_per_atom": 324}, "measured": ["Measured at 120 K: a = 5.509 Å, b = 10.762 Å, c = 13.140 Å, α = 110.01°, β = 98.80° and γ = 92.27° (Blanco et al., Acta Crystallographica C, 2012; COD 2018434). The relaxed volume is 5.3% smaller. In the measured cell, the relaxed fractional coordinates put every atom but H within 0.11 Å of its measured place, and every H within 0.24 Å. A measured place of H is often rough, above all where it was found with X-rays, which hardly see H and put it too near the atom that it is bonded to."], "notes_on_the_results": {"notes": ["DFT reaches this structure both by itself and after a learned potential has taken the relaxation's first steps. No distortion of lower symmetry was looked for, except any that an order of spins or orbitals brings, so the crystal may be unstable against one.", "Its volume ends 5% smaller than in the measured structure from which it began. The calculation leaves out thermal and zero-point expansion.", "The strongest bonds, judged by their lengths, form separate C₁₆H₁₄O₃NF₃ groups, and the shortest contact between those is H–H at 2.13 Å. Between atoms other than H it is C–F at 3.13 Å.", "No moments survive from a start with parallel spins.", "The band gap is indirect, from a point near k = (0.1, −0.17, 0.5) to the zone-boundary point k = (0.5, 0.5, −0.5). The least direct gap lies at the zone-boundary point k = (0.5, 0, −0.5). Here k is in the reciprocal axes of the conventional cell."]}, "run_times": {"relaxation_and_ground_state": ["The learned potential PET-MAD, first guess at the structure, which DFT may not use (74 atoms): 67 s on 4 vCPUs (AMD EPYC).", "r²SCAN+rVV10 single point, 2 runs (74 atoms, 16 k-points, spin-polarised): 10 to 15 s each on 16 vCPUs.", "r²SCAN+rVV10 relaxation, 4 runs (74 atoms): from 10 s (16 k-points, 2 steps) to 74 s (16 k-points, 14 steps) on 16 vCPUs, summing to 2.4 min.", "r²SCAN+rVV10 single point with band energies, 2 runs (74 atoms, 16 k-points): 20 s (bands at 46 k-points) and 48 s (bands at 87 k-points) on 16 vCPUs (Intel Xeon).", "Together these used 67 vCPU-minutes."]}}